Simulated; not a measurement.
{"material": "HfO2 with Gd on 6.25% of the cation sites and Nb on 6.25% of the cation sites, stress-free", "series": ["Fluorite oxides with 2 Gd on cation sites and 2 Nb on cation sites, in a cell of 32 formula units, stress-free: the host changes", "HfO2 with 2 X on cation sites and 2 Nb on cation sites, in a cell of 32 formula units, stress-free: the element X changes", "HfO2 with n Gd on cation sites and n Nb on cation sites, in a cell of 32 formula units, stress-free: the number n changes"], "method": "Plane-wave PAW DFT in our DFT code, with static nuclei, in a neutral periodic cell of 32 formula units, Hf28Gd2Nb2O64. Structures were searched with the learned potential PET-MAD, which also proposed the steps, and relaxed on r²SCAN+rVV10's forces at the k-point (¼, ¼, ¼). Values in r²SCAN, PBEsol and LDA are each relaxed again in that functional, on its own lattice, and HSE06's are single points on the r²SCAN+rVV10 structures. Energies, gaps and charges are taken on four k-points that include Γ, after a search for lower electronic states, which also tries spin in the main method, and in the others if the gap is narrow. A gap is between the last filled and the first empty level there, a defect's included. The smooth cutoff is centred at 570 eV, or 510 eV in HSE06. The cell's edges are free and its angles held. The polar phase's long axis is a, its polar and spacer layers alternate along b, and its polar axis is c. Space groups are those of the pure oxides. The starting state was tested for a plateau by relaxing its atoms further, towards 0.001 eV/Å, and then its cell if they moved, and any fall of over 0.5 meV per formula unit was kept. The reversed states and any minimum on a route weren't tested so. The cations are in one fixed quasi-random arrangement. The 4f shell of Gd is held in the core. Coordinations are Hoppe's effective ones, with their weighted bond lengths. The dopants' and vacancies' sites aren't searched again in the reversed state, so it can differ in energy. Uniform reversal is a climbing elastic band on which the rows of anions along c are held in step, as is the ions' net shift along a and b. The atoms are otherwise free. A barrier is its top over the starting state. That top wasn't tested for a second unstable direction, so a lower way may lie beside it. The polarisation is half the charge that a reversal moves along c, by Berry phases. Those phases, and the images' and the reversed state's energies, are at (¼, ¼, ¼). The steepest slope is the field along c at which the band's own path would run downhill throughout. Nothing is relaxed in a field, so it only estimates the intrinsic coercive field. Real films switch by nuclei and moving walls, at lower fields. The free path holds no atoms, and its barrier depends on the cell's size. It was searched with PET-MAD, on which its way between the saddles rests. The other methods have only the saddle that is highest in the main one.", "known_errors": ["The checks against measurements give mean differences, for r²SCAN+rVV10 unless another method is named. Our marks were set beforehand. A value's is in brackets, and changes between compositions or stresses have to be within 50% of their size, with 80% going the right way.", "The polarisation by the tetragonal route, against spontaneous ones inferred from Y-doped HfO2 films: 12% off on 3 values (mark 20%). This met our marks.", "That polarisation, against √3 times the remanent one of (111) HfO2 films with Ce, Y or Zr: 2.1 times as large on 5 values (mark 20%); the changes are 46% off; 2 of 2 go the right way. This missed our marks. A remanent value counts only the part of a film that is polar and switches.", "The steepest slope of a uniform reversal's energy against its polarisation, on the route where it's least, against the coercive fields along c of (111) HfO2 films with Ce, Y or Zr: 7.7 times as large on 5 values (mark 50%). This missed our marks. Films switch by nuclei and moving walls.", "Barriers have no measured values. Other dopants weren't checked, nor the effects of vacancies or strain.", "VASP's r²SCAN+rVV10 differs by 4% on 22 barriers (of 74 meV per formula unit on average).", "In undoped crystals, on 24 barriers (of 106 meV per formula unit on average), the differences from the RPA are 5% for r²SCAN+rVV10, 7% for r²SCAN, 5% for PBEsol, 9% for LDA and 12% for HSE06.", "The free path is searched twice, the second time harder, and the lower sound one is kept. ", "Our DFT code warns that the Berry phases' mesh is coarse, but 2×2×4 k-points changed 15 polarisations by 0.3% at most.", "Another quasi-random arrangement of the dopants changed 48 uniform barriers by 11% on average, and 37 meV per formula unit at most."], "doubts": ["Some of these results are doubtful; see the notes after them."], "starting_state": {"r²SCAN+rVV10": {"a_b_c_A": [5.245, 5.037, 5.061], "volume_per_cation_site_A3": 33.43, "by_element": {"Gd": {"coordination": 6.8, "bond_A": 2.285, "bader_charge_e": 2.21}, "Hf": {"coordination": 6.7, "bond_A": 2.132, "bader_charge_e": 2.73}, "Nb": {"coordination": 6.5, "bond_A": 2.044, "bader_charge_e": 2.88}, "O": {"coordination": 3.4, "bond_A": 2.129, "bader_charge_e": -1.35}}, "mean_anion_shifts_from_fluorite_A": {"tetragonal_along_a": 0.353, "polar_along_c": 0.286, "antipolar_along_c": 0.281}}, "gap_eV": {"r²SCAN+rVV10": 3.54, "HSE06": 4.65}}, "uniform_reversal": {"by the tetragonal structure": {"motion": "The threefold oxygens go back through their fluorite sites, and the same layers end polar.", "barrier_meV_per_formula_unit": {"r²SCAN+rVV10": 62.6, "r²SCAN": 60.3, "PBEsol": 58.8, "LDA": 58.7, "HSE06": 55.7}, "polarisation_uC_per_cm2": {"r²SCAN+rVV10": 53.7, "r²SCAN": 51.4, "PBEsol": 53.9, "LDA": 56.4}, "steepest_slope_as_a_field_there_and_back_MV_per_cm": {"r²SCAN+rVV10": [14.3, 15.6], "r²SCAN": [13.2, 14.6], "PBEsol": [13.9, 15.4], "LDA": [14.4, 15.6]}, "reversed_state's_energy_meV_per_formula_unit": {"r²SCAN+rVV10": -3.6, "r²SCAN": -3.6, "PBEsol": -3.5, "LDA": -3.5}, "r²SCAN+rVV10": {"band": "It began as a straight one by the undistorted tetragonal structure, since a band by way of the relaxed tetragonal minimum was higher.", "anions'_mean_travel_against_the_cations_A": 0.572, "effective_charge_of_an_anion_over_that_travel_e": -1.96, "images": {"charge_switched_uC_per_cm2": [0.0, 7.0, 13.9, 22.1, 33.9, 40.8, 53.3, 66.2, 73.7, 85.3, 93.4, 100.3, 107.3], "energy_meV_per_formula_unit": [0.0, 7.8, 26.7, 48.9, 60.8, 58.6, 53.9, 59.5, 62.5, 49.2, 24.7, 4.6, -3.6], "largest_force_left_eV_per_A": 0.08}}, "top": {"r²SCAN+rVV10": {"a_b_c_A": [5.223, 5.072, 5.067], "volume_per_cation_site_A3": 33.55, "by_element": {"Gd": {"coordination": 7.4, "bond_A": 2.319, "bader_charge_e": 2.22}, "Hf": {"coordination": 6.3, "bond_A": 2.125, "bader_charge_e": 2.74}, "Nb": {"coordination": 5.2, "bond_A": 1.981, "bader_charge_e": 2.87}, "O": {"coordination": 3.1, "bond_A": 2.122, "bader_charge_e": -1.36}}, "mean_anion_shifts_from_fluorite_A": {"tetragonal_along_a": 0.293, "polar_along_c": -0.097, "antipolar_along_c": -0.073}}, "gap_eV": {"r²SCAN+rVV10": 3.66, "HSE06": 4.79}}}, "with the layers changing roles": {"motion": "The spacer layers turn polar as the polar ones turn into spacers. Halfway is the Pbcn structure, or the tetragonal one where the antipolar shift vanishes.", "barrier_meV_per_formula_unit": {"r²SCAN+rVV10": 79.6, "r²SCAN": 51.8, "PBEsol": 77.6, "LDA": 124.5, "HSE06": 38.6}, "HSE06_along_the_band": {"about": "The r²SCAN+rVV10 top is image 4, where the start is 0. HSE06 was run on each inner image whose r²SCAN+rVV10 energy over the start is positive and exceeds 80% of HSE06's at that top, and its highest counts as its top. Its own path wasn't relaxed.", "energy_by_image_meV_per_formula_unit": {"2": 26.9, "3": 38.6, "4": 32.7, "5": 12.7, "6": -4.6, "7": 11.5, "8": 31.6, "9": 37.6, "10": 26.2}}, "another_way": "In r²SCAN+rVV10 this band keeps an antipolar shift halfway, as the Pbcn structure does. A second band to the same state, begun by the tetragonal structure, has a barrier of 63.8 meV per formula unit. So this route's other values aren't for the lowest way to that state.", "polarisation_uC_per_cm2": {"r²SCAN+rVV10": 53.8, "r²SCAN": 51.5, "PBEsol": 54.0, "LDA": 56.5}, "steepest_slope_as_a_field_there_and_back_MV_per_cm": {"r²SCAN+rVV10": [14.3, 14.7], "r²SCAN": [13.2, 14.7], "PBEsol": [13.8, 14.3], "LDA": [18.4, 19.0]}, "reversed_state's_energy_meV_per_formula_unit": {"r²SCAN+rVV10": -1.8, "r²SCAN": -1.8, "PBEsol": -1.7, "LDA": -1.7}, "antipolar_shift_near_halfway_A": {"r²SCAN+rVV10": 0.39, "r²SCAN": 0.4, "PBEsol": 0.39, "LDA": 0.38}, "r²SCAN+rVV10": {"anions'_mean_travel_against_the_cations_A": 0.573, "effective_charge_of_an_anion_over_that_travel_e": -1.96, "images": {"charge_switched_uC_per_cm2": [0.0, 10.2, 21.5, 32.0, 41.5, 49.3, 53.8, 58.6, 66.3, 75.7, 86.3, 97.5, 107.5], "energy_meV_per_formula_unit": [0.0, 14.2, 47.0, 71.7, 79.7, 73.1, 65.7, 72.0, 78.3, 70.5, 46.2, 12.6, -1.8], "largest_force_left_eV_per_A": 0.05}}, "top": {"r²SCAN+rVV10": {"a_b_c_A": [5.539, 5.009, 5.133], "volume_per_cation_site_A3": 35.61, "by_element": {"Gd": {"bond_A": 2.277, "bader_charge_e": 2.22}, "Hf": {"coordination": 5.8, "bond_A": 2.085, "bader_charge_e": 2.73}, "Nb": {"coordination": 5.4, "bond_A": 1.978, "bader_charge_e": 2.89}, "O": {"coordination": 2.8, "bond_A": 2.083, "bader_charge_e": -1.36}}, "mean_anion_shifts_from_fluorite_A": {"tetragonal_along_a": 0.488, "polar_along_c": 0.074, "antipolar_along_c": 0.316}}, "gap_eV": {"r²SCAN+rVV10": 3.96, "HSE06": 5.07}}}, "across the cation planes": {"motion": "The threefold oxygens go on through a plane of cations, by the Pbcm structure. That moves charge the opposite way to the other two routes.", "barrier_meV_per_formula_unit": {"r²SCAN+rVV10": 152.8, "r²SCAN": 165.7, "PBEsol": 154.5, "LDA": 152.0, "HSE06": 182.2}, "polarisation_uC_per_cm2": {"r²SCAN+rVV10": 67.5, "r²SCAN": 69.0, "PBEsol": 67.4, "LDA": 67.0}, "steepest_slope_as_a_field_there_and_back_MV_per_cm": {"r²SCAN+rVV10": [17.1, 16.9], "r²SCAN": [18.1, 17.8], "PBEsol": [18.2, 17.7], "LDA": [18.3, 18.1]}, "reversed_state's_energy_meV_per_formula_unit": {"r²SCAN+rVV10": 1.5, "r²SCAN": 1.6, "PBEsol": 1.3, "LDA": 1.1}, "r²SCAN+rVV10": {"anions'_mean_travel_against_the_cations_A": 0.692, "effective_charge_of_an_anion_over_that_travel_e": -2.03, "images": {"charge_switched_uC_per_cm2": [0.0, 8.0, 19.0, 32.9, 49.1, 67.1, 85.1, 101.5, 115.7, 126.8, 134.9], "energy_meV_per_formula_unit": [0.0, 9.7, 42.5, 91.4, 135.3, 152.6, 135.9, 93.5, 45.0, 11.5, 1.5], "largest_force_left_eV_per_A": 0.07}}, "top": {"r²SCAN+rVV10": {"a_b_c_A": [5.265, 4.986, 4.976], "volume_per_cation_site_A3": 32.66, "by_element": {"Gd": {"coordination": 6.8, "bond_A": 2.304, "bader_charge_e": 2.2}, "Hf": {"bond_A": 2.118, "bader_charge_e": 2.72}, "Nb": {"coordination": 5.7, "bond_A": 1.996, "bader_charge_e": 2.86}, "O": {"coordination": 3.0, "bond_A": 2.103, "bader_charge_e": -1.35}}, "mean_anion_shifts_from_fluorite_A": {"tetragonal_along_a": 0.368, "polar_along_c": 0.62, "antipolar_along_c": 0.621}}, "gap_eV": {"r²SCAN+rVV10": 3.69, "HSE06": 4.72}}}}, "easiest_uniform_route": {"r²SCAN+rVV10": "by the tetragonal structure or with the layers changing roles (within 2 meV)", "r²SCAN": "with the layers changing roles", "note": "r²SCAN+rVV10 counts the second band with the layers changing roles. The other methods have only the first bands."}, "lowest_free_path_found": {"search": "PET-MAD relaxed 14 paths, towards 3 reversed states. The one that was kept, by its r²SCAN+rVV10 top, began as the route by the tetragonal structure, taken as a moving front. It has 2 high summits in PET-MAD, of which r²SCAN+rVV10 refined 2. No path began from the second, lower band with the layers changing roles, which might have led to a lower one.", "barrier_meV_per_formula_unit": {"r²SCAN+rVV10": 54.7, "r²SCAN": 52.1, "PBEsol": 51.5, "LDA": 51.1}, "note": "Its rows of oxygen are in step at its top, as at a saddle of uniform reversal, though a single atom can lead the motion there. That top is lower than the bands above found.", "r²SCAN+rVV10": {"barrier_eV_per_cell": 1.75, "rows_of_oxygen_at_the_top": {"under a fifth of the way": 0, "on their way": 8, "over four fifths of the way": 0}}, "top": {"r²SCAN+rVV10": {"a_b_c_A": [5.216, 5.07, 5.073], "volume_per_cation_site_A3": 33.54, "by_element": {"Gd": {"coordination": 7.6, "bond_A": 2.333, "bader_charge_e": 2.22}, "Hf": {"coordination": 6.4, "bond_A": 2.127, "bader_charge_e": 2.74}, "Nb": {"coordination": 4.9, "bond_A": 1.964, "bader_charge_e": 2.86}, "O": {"coordination": 3.1, "bond_A": 2.124, "bader_charge_e": -1.36}}, "mean_anion_shifts_from_fluorite_A": {"tetragonal_along_a": 0.292, "polar_along_c": 0.095, "antipolar_along_c": 0.068}}, "gap_eV": {"r²SCAN+rVV10": 3.73, "HSE06": 4.85}}}, "changes": {"from": "HfO2, stress-free", "the barrier to uniform reversal by the tetragonal structure, in meV per formula unit": {"r²SCAN+rVV10": -23.0, "r²SCAN": -24.3, "PBEsol": -21.0, "LDA": -20.2, "HSE06": -24.5, "methods_agree_on_the_sign": "yes"}, "the barrier to uniform reversal with the layers changing roles, in meV per formula unit": {"r²SCAN+rVV10": -13.2, "r²SCAN": -13.7, "PBEsol": -12.7, "LDA": -10.1, "HSE06": -13.4, "methods_agree_on_the_sign": "yes"}, "the barrier to uniform reversal across the cation planes, in meV per formula unit": {"r²SCAN+rVV10": -14.9, "r²SCAN": -16.3, "PBEsol": -16.0, "LDA": -14.2, "HSE06": -17.9, "methods_agree_on_the_sign": "yes"}, "the barrier on the lowest free path found, in meV per formula unit": {"methods_agree_on_the_sign": "yes", "note": "The two paths lead to different reversed states, by different routes, which the methods can rank differently. The two paths differ in kind, as only one has its rows in step at its top."}, "the polarisation that reverses by the tetragonal structure, in μC/cm²": {"r²SCAN+rVV10": -0.2, "r²SCAN": -0.8, "PBEsol": -0.5, "LDA": -0.5, "methods_agree_on_the_sign": "too close to tell"}, "the polarisation that reverses across the cation planes, in μC/cm²": {"r²SCAN+rVV10": -0.7, "r²SCAN": -0.3, "PBEsol": -0.3, "LDA": -0.4, "methods_agree_on_the_sign": "too close to tell"}}, "r²SCAN+rVV10_structure_at_the_top_by_the_tetragonal_structure": {"cell_A": [[10.445, 0.0, 0.0], [0.0, 10.144, 0.0], [0.0, 0.0, 10.133]], "fractional_positions": {"Gd": "0.0011 0.9987 0.0222; 0.5013 0.4998 0.5227", "Hf": "0.9958 0.0041 0.5226; 0.9985 0.2478 0.2723; 0.0050 0.2504 0.7722; 0.9961 0.4966 0.0226; 0.9986 0.5055 0.5246; 0.0019 0.7508 0.2760; 0.0068 0.7439 0.7758; 0.2557 0.0007 0.2730; 0.2543 0.0075 0.7763; 0.2439 0.2502 0.0232; 0.2457 0.2460 0.5255; 0.2558 0.5018 0.7758; 0.2481 0.7448 0.0290; 0.2422 0.7560 0.5253; 0.4967 0.0065 0.0277; 0.4926 0.0014 0.5251; 0.5090 0.2447 0.2764; 0.5070 0.2469 0.7782; 0.4947 0.5006 0.0258; 0.5107 0.7529 0.2724; 0.7584 0.0024 0.2756; 0.7586 0.0016 0.7766; 0.7439 0.2472 0.0273; 0.7435 0.2432 0.5296; 0.7604 0.5068 0.2770; 0.7572 0.4947 0.7721; 0.7477 0.7475 0.0210; 0.7434 0.7487 0.5253", "Nb": "0.2578 0.5024 0.2795; 0.5056 0.7462 0.7784", "O": "0.1525 0.1198 0.1525; 0.1009 0.1338 0.4017; 0.1484 0.1142 0.6437; 0.1155 0.1335 0.8903; 0.0866 0.3537 0.1285; 0.1632 0.3796 0.3826; 0.0946 0.3617 0.6298; 0.1541 0.3768 0.8879; 0.1597 0.6016 0.1494; 0.1043 0.6266 0.3975; 0.1514 0.6159 0.6471; 0.1027 0.6254 0.9048; 0.1088 0.8482 0.1421; 0.1541 0.8786 0.3913; 0.0858 0.8585 0.6308; 0.1637 0.8667 0.8835; 0.3982 0.1404 0.1450; 0.3533 0.1235 0.3992; 0.3988 0.1387 0.6461; 0.3585 0.1220 0.9015; 0.3310 0.4023 0.1287; 0.4007 0.3789 0.3676; 0.3409 0.3854 0.6371; 0.4048 0.3765 0.8885; 0.4041 0.6392 0.1455; 0.3458 0.6268 0.3918; 0.3974 0.6518 0.6552; 0.3534 0.6248 0.8994; 0.3487 0.8922 0.1305; 0.4052 0.8751 0.3875; 0.3336 0.8998 0.6281; 0.4157 0.8752 0.8804; 0.6442 0.1124 0.1474; 0.6030 0.1232 0.4021; 0.6464 0.1060 0.6457; 0.6061 0.1210 0.8989; 0.5852 0.3566 0.1301; 0.6621 0.3667 0.3838; 0.6072 0.3544 0.6455; 0.6553 0.3737 0.8919; 0.6537 0.6112 0.1396; 0.6140 0.6313 0.3897; 0.6537 0.6228 0.6563; 0.5944 0.6272 0.8969; 0.5963 0.8625 0.1314; 0.6550 0.8763 0.3919; 0.5791 0.8541 0.6376; 0.6578 0.8645 0.8814; 0.8868 0.1357 0.1533; 0.8521 0.1313 0.3999; 0.8988 0.1339 0.6464; 0.8525 0.1341 0.8933; 0.8386 0.3864 0.1342; 0.9142 0.3912 0.3814; 0.8489 0.3855 0.6323; 0.9066 0.3810 0.8844; 0.9068 0.6269 0.1485; 0.8564 0.6356 0.3992; 0.9008 0.6333 0.6458; 0.8500 0.6224 0.8981; 0.8436 0.8738 0.1414; 0.9092 0.8902 0.3798; 0.8345 0.8942 0.6229; 0.8995 0.8735 0.8737"}}, "notes_on_the_results": {"doubts": ["The free path reaches the same state as the route by the tetragonal structure over a lower top whose rows are also in step, so that band's barrier may be only an upper bound. The rest of the free path needn't be uniform, though."]}, "run_times": ["tighter r²SCAN+rVV10 relaxations of the phases in our DFT code, 14 runs (96 atoms): 56 to 412 s each on 8 vCPUs (AMD EPYC, Intel Xeon).", "one route's r²SCAN+rVV10 relaxations and elastic bands in our DFT code, with starts and steps from PET-MAD, 5 runs (96 atoms): 780 to 2,631 s each on 8 vCPUs (AMD EPYC, Intel Xeon).", "a search for paths with PET-MAD, and its r²SCAN+rVV10 saddles in our DFT code, 2 runs (96 atoms): 1,253 to 1,514 s each on 16 vCPUs (AMD EPYC).", "r²SCAN+rVV10 single points in our DFT code, with a search for lower electronic states and Bader charges (96 atoms): 2,992 s on 16 vCPUs (Intel Xeon).", "the phases, bands and saddle relaxed again in r²SCAN, in our DFT code, with steps from PET-MAD (96 atoms): 2,661 s on 8 vCPUs (AMD EPYC).", "tighter r²SCAN relaxations of the phases in our DFT code (96 atoms): 300 s on 8 vCPUs (AMD EPYC).", "r²SCAN single points in our DFT code, with a search for lower electronic states (96 atoms): 552 s on 16 vCPUs (Intel Xeon).", "the phases, bands and saddle relaxed again in PBEsol, in our DFT code, with steps from PET-MAD (96 atoms): 1,664 s on 8 vCPUs (AMD EPYC).", "tighter PBEsol relaxations of the phases in our DFT code (96 atoms): 265 s on 8 vCPUs (AMD EPYC).", "PBEsol single points in our DFT code, with a search for lower electronic states (96 atoms): 407 s on 16 vCPUs (Intel Xeon).", "the phases, bands and saddle relaxed again in LDA, in our DFT code, with steps from PET-MAD (96 atoms): 2,472 s on 8 vCPUs (Intel Xeon).", "tighter LDA relaxations of the phases in our DFT code (96 atoms): 171 s on 8 vCPUs (AMD EPYC).", "LDA single points in our DFT code, with a search for lower electronic states (96 atoms): 255 s on 16 vCPUs (AMD EPYC).", "HSE06 single points in our DFT code, with a search for lower electronic states (96 atoms): 3,106 s on 16 vCPUs (AMD EPYC).", "r²SCAN+rVV10 single points in our DFT code, with a search for lower electronic states and Berry phases (96 atoms): 1,177 s on 16 vCPUs (AMD EPYC).", "r²SCAN single points in our DFT code, with a search for lower electronic states and Berry phases (96 atoms): 2,346 s on 16 vCPUs (Intel Xeon).", "PBEsol single points in our DFT code, with a search for lower electronic states and Berry phases (96 atoms): 893 s on 16 vCPUs (Intel Xeon).", "LDA single points in our DFT code, with a search for lower electronic states and Berry phases (96 atoms): 814 s on 16 vCPUs (AMD EPYC).", "r²SCAN+rVV10 single points in our DFT code, with a search for lower electronic states, 3 runs (96 atoms): 129 to 175 s each on 16 vCPUs (AMD EPYC, Intel Xeon, Intel Xeon 6975P-C).", "HSE06 single points in our DFT code, with a search for lower electronic states (96 atoms): 115 s on one H100."]}